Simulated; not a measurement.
{"reaction": "RuCp(allyl)(CO) + NH3 → RuCp(NH2)(CO) + propene", "what": "Exchange of allyl in (allyl)(carbonyl)(cyclopentadienyl)ruthenium with NH3, in the gas", "ligands": {"Cp": "cyclopentadienyl", "allyl": "allyl", "CO": "carbonyl", "NH2": "amido"}, "about": "Each species is calculated as one uncharged molecule in vacuum, in its lowest form found, whatever its form in a real solid, liquid or vapour. Molecules are chosen to fill series, and some have never been made.", "method": {"program": "The DFT code, in Gaussian basis sets, with all electrons and scalar relativity (X2C).", "structures": "Shapes, conformers and spins were searched with the learned potential OrbMol-v2. The lowest few of each spin were then relaxed in PBE0-D3(BJ), which also gave the harmonic vibrations. That used x2c-TZVPPall on C and H, and the energies' basis on other atoms.", "energies": "Single points on those structures, each with a search for lower electronic states, in x2c-TZVPPall (quadruple zeta from K on) with added diffuse functions, and with no counterpoise correction. Open shells are unrestricted, and so is a singlet where that lowers it. Each species has the spin that is lowest in ωB97M-V, which is the main method. ωB97M(2) is a double hybrid. Its second-order term can fail badly for a partly filled d shell, above all in the first row.", "CCSD(T)": "On restricted Hartree–Fock orbitals, in x2c-TZVPPall, plus MP2's change on going to x2c-QZVPPall with added diffuse functions. Hf to Hg instead have cc-pwCVTZ-PP and cc-pwCVQZ-PP, with core potentials. The valence is correlated, with any shells just under it, and the rest is frozen. It isn't extrapolated to a complete basis.", "thermal_terms": "An ideal gas at 1 bar, of rigid rotors with PBE0-D3(BJ)'s unscaled harmonic vibrations. The entropy of modes under about 100 cm⁻¹ is damped by Grimme's formula. Only one conformer counts, so entropies and free energies of floppy molecules are rough. All the methods share these terms, and the spin–orbit shift.", "charges_and_bond_orders": "Intrinsic charges and spin populations come from the DFT code's own form of intrinsic atomic orbitals, and bond orders are Wiberg–Mayer indices in similar orbitals.", "spin_orbit_coupling": "Its shift is that of self-consistent two-component PBE0, in a triple-zeta basis with spin–orbit core potentials on heavy atoms. A light degenerate radical has its first-order lowering instead, and a free F, Cl or Br atom has its hydride's shift plus that lowering (an atom's from the DFT code's built-in PBE atom)."}, "check_against_measurements": "This reaction counts as unchecked, as the check had too few cases like it. On 30 measured exchange enthalpies (nearly all the mean, per ligand, of replacing all of a centre's halides, methyls or hydrides with HF or water), ωB97M-V is off by a mean of 5 kJ/mol (11%), and passes the marks that were set beforehand.", "check_of_the_search": "Of 139 random reactions that were searched again, with 2.5 times the effort and other random starts, 0 of 263 species and 2 of 32 saddles came out over 4 kJ/mol lower. The largest fall in a barrier was 41 kJ/mol (13%). The reaction enthalpies moved by a mean of 0.1 kJ/mol (0.04%). That leaves out 1 whose repeat hadn't ended.", "products_less_reactants": {"enthalpy_at_298_K_kJ_per_mol": {"ωB97M-V": 93.7, "PBE0-D3(BJ)": 96.9, "r²SCAN-D4": 89.7, "ωB97M(2)": 105.0, "CCSD(T)": 98.1}, "agreement": "The 5 values agree on its sign. They span 15 kJ/mol, or 16% of ωB97M-V's.", "its_parts_kJ_per_mol": {"ωB97M-V electronic energy": 95.3, "spin–orbit shift": -0.3, "PBE0-D3(BJ) zero-point energy": -0.5, "heating to 298 K": -0.9}, "PBE0-D3(BJ)_entropy_at_298_K_J_per_mol_K": 44, "ωB97M-V_Gibbs_energy_at_1_bar_kJ_per_mol": {"298 K": 80, "500 K": 71, "700 K": 63}, "D3(BJ)_dispersion's_part_of_PBE0's_value_kJ_per_mol": 11.3}, "barrier": {"path": "One step, in the reactant's spin, in which one molecule of the co-reactant binds to the centre, and passes a hydrogen to the leaving ligand's donor atom. No other mechanism was searched, and one may be faster. Any complex of the two reactants isn't calculated here. Where a Lewis acid meets a base such as NH3 or H2O, the barrier from their complex can be higher by 100 kJ/mol or more.", "search": "It's the lowest found in 24 tries with the learned potential OrbMol-v2, refined in PBE0-D3(BJ). It was followed downhill to both sides in PBE0-D3(BJ) too.", "check_against_measurements": "This kind of step is unchecked, as the check had no such case. A check on 9 measured activation energies (of β-hydride elimination from alkyls of B, Al and Ga, and of the decay of SiH4, Si2H6 and GeH4) missed its marks, as only 5 gave a saddle in PBE0. With ωB97M-V added for such saddles, 9 of the same cases give one, and ωB97M-V is off by a mean of 10 kJ/mol (6.3%), and most on Si2H6, whose saddle lies under its products. Its changes between like molecules are 83% off, and too few are clear for a verdict.", "from_the_separate_reactants_to_the_saddle_without_tunnelling": {"enthalpy_at_298_K_kJ_per_mol": {"ωB97M-V": 107.6, "PBE0-D3(BJ)": 88.9, "r²SCAN-D4": 76.3, "ωB97M(2)": 109.4, "CCSD(T)": 109.7}, "agreement": "The 5 values agree on its sign. They span 33 kJ/mol, or 31% of ωB97M-V's.", "its_parts_kJ_per_mol": {"ωB97M-V electronic energy": 117.0, "spin–orbit shift": -0.1, "PBE0-D3(BJ) zero-point energy": -4.9, "heating to 298 K": -4.4}, "PBE0-D3(BJ)_entropy_at_298_K_J_per_mol_K": -149, "ωB97M-V_Gibbs_energy_at_1_bar_kJ_per_mol": {"298 K": 152, "500 K": 183, "700 K": 214}, "D3(BJ)_dispersion's_part_of_PBE0's_value_kJ_per_mol": -12.5}, "saddle_in_PBE0-D3(BJ)": {"imaginary_wavenumber_cm⁻¹": 1046, "breaking": [{"bond": "N–H", "length_Å": 1.418, "order": 0.36}, {"bond": "Ru–C", "length_Å": 3.407, "order": 0.06}], "forming": [{"bond": "C–H", "length_Å": 1.286, "order": 0.53}, {"bond": "Ru–N", "length_Å": 2.079, "order": 0.58}], "moving_hydrogen's_intrinsic_charge_e": 0.24, "centre's_intrinsic_charge_e": 0.69, "atoms_Å": "Ru 0.000 0.000 0.000; C -0.427 0.323 -2.145; C 0.484 1.311 -1.710; C -0.165 2.076 -0.686; C -1.477 1.565 -0.527; C -1.652 0.480 -1.428; H -0.232 -0.422 -2.901; H 1.484 1.463 -2.083; H 0.254 2.917 -0.157; H -2.213 1.936 0.170; H -2.552 -0.099 -1.564; C -1.207 -3.059 0.891; C -0.617 -2.559 -0.302; C 0.701 -2.111 -0.420; H -0.542 -3.625 1.542; H -2.188 -3.512 0.784; H -1.254 -2.441 -1.174; H 1.406 -2.438 0.338; H 1.135 -2.022 -1.409; C 1.603 0.144 0.901; O 2.617 0.272 1.425; N -0.949 -0.577 1.758; H -1.275 -1.934 1.510; H -0.405 -0.460 2.605; H -1.801 -0.048 1.912"}}, "rates": {"method": "Transition-state theory for this one path, with no tunnelling or recrossing, for a free precursor molecule in 100 Pa of the co-reactant. It's capped where the step or its reverse would outrun the collisions of hard spheres 5 Å across. Where the two bind by over about 90 kJ/mol, most of the precursor can be held as their complex, and reacts more slowly than this. It's the forward rate alone, in the high-pressure limit, so a small molecule at a reactor's pressure can be far slower, and a surface far faster. The rates aren't checked against measurements, and an error of 10 kJ/mol changes one 8-fold at 300 °C. The methods share their entropies, whose error can be tenfold too, and isn't in the spread.", "200 °C": {"log10_of_the_rate_per_s": {"ωB97M-V": -9.8, "PBE0-D3(BJ)": -7.7, "r²SCAN-D4": -6.3, "ωB97M(2)": -10.0, "CCSD(T)": -10.0}, "spread_across_methods_in_powers_of_ten": 3.7, "in_ωB97M-V": {"set_by": "the saddle", "ΔH_kJ_per_mol": 108, "log10_of_the_prefactor_of_exp(−ΔH/RT)_per_s": 2.2}}, "300 °C": {"log10_of_the_rate_per_s": {"ωB97M-V": -7.6, "PBE0-D3(BJ)": -5.9, "r²SCAN-D4": -4.8, "ωB97M(2)": -7.8, "CCSD(T)": -7.8}, "spread_across_methods_in_powers_of_ten": 3.0, "in_ωB97M-V": {"set_by": "the saddle", "ΔH_kJ_per_mol": 109, "log10_of_the_prefactor_of_exp(−ΔH/RT)_per_s": 2.3}}, "400 °C": {"log10_of_the_rate_per_s": {"ωB97M-V": -6.1, "PBE0-D3(BJ)": -4.7, "r²SCAN-D4": -3.7, "ωB97M(2)": -6.3, "CCSD(T)": -6.3}, "spread_across_methods_in_powers_of_ten": 2.6, "in_ωB97M-V": {"set_by": "the saddle", "ΔH_kJ_per_mol": 110, "log10_of_the_prefactor_of_exp(−ΔH/RT)_per_s": 2.4}}}, "species": [{"species": "RuCp(allyl)(CO)", "name": "(allyl)(carbonyl)(cyclopentadienyl)ruthenium", "formula": "C9H10ORu", "spin": "singlet", "spins_tried": ["singlet", "triplet", "quintet"], "starts_relaxed": {"by the learned potential": 62, "by DFT, until clearly higher": 8}, "in_PBE0-D3(BJ)": {"bonds_to_the_centre": [{"ligand": "Cp", "count": 1, "binds": "by 5 of its 5 possible donor atoms", "distances_Å": {"Ru–C": [2.209, 2.21, 2.235, 2.236, 2.246]}, "sum_of_those_bonds'_orders": 1.33, "ligand's_intrinsic_charge_e": -0.29}, {"ligand": "allyl", "count": 1, "binds": "by 3 of its 3 possible donor atoms", "distances_Å": {"Ru–C": [2.112, 2.191, 2.192]}, "sum_of_those_bonds'_orders": 1.42, "ligand's_intrinsic_charge_e": -0.25}, {"ligand": "CO", "count": 1, "distances_Å": {"Ru–C": 1.845}, "bond_order": 1.12, "relaxed_force_constant_N_per_m": 350, "ligand's_intrinsic_charge_e": -0.11}], "angles_degrees": {"C–Ru–Cp": [128], "C–Ru–allyl": [92], "Cp–Ru–allyl": [141]}, "centre's_charge_e": {"intrinsic": 0.64, "Bader": 0.7}, "dipole_moment_D": 2.67, "highest_filled_level_eV": -6.33, "orbital_gap_eV": 5.99, "zero_point_energy_kJ_per_mol": 434.1, "entropy_at_298_K_J_per_mol_K": 415, "strongest_harmonic_infrared_bands_[cm⁻¹,km/mol]": [[552, 40], [640, 26], [825, 51], [2061, 918], [3148, 23]], "atoms_Å": "Ru 0.000 0.000 0.000; C -0.238 1.186 -1.881; C 0.376 1.987 -0.890; C -0.548 2.131 0.196; C -1.723 1.416 -0.136; C -1.534 0.827 -1.417; H 0.202 0.897 -2.822; H 1.357 2.430 -0.952; H -0.385 2.699 1.097; H -2.605 1.331 0.479; H -2.256 0.231 -1.952; C -0.826 -1.677 1.143; C -0.571 -2.023 -0.205; C 0.744 -1.933 -0.718; H -0.138 -1.984 1.920; H -1.858 -1.603 1.464; H -1.404 -2.124 -0.894; H 1.583 -2.264 -0.118; H 0.884 -2.050 -1.786; C 1.399 -0.056 1.201; O 2.270 -0.061 1.950"}}, {"species": "NH3", "name": "ammonia", "formula": "H3N", "smiles": "N", "spin": "singlet"}, {"species": "RuCp(NH2)(CO)", "name": "amido(carbonyl)(cyclopentadienyl)ruthenium", "formula": "C6H7NORu", "spin": "singlet", "spins_tried": ["singlet", "triplet", "quintet"], "starts_relaxed": {"by the learned potential": 62, "by DFT, until clearly higher": 7}, "in_PBE0-D3(BJ)": {"bonds_to_the_centre": [{"ligand": "Cp", "count": 1, "binds": "by 5 of its 5 possible donor atoms", "distances_Å": {"Ru–C": [2.176, 2.177, 2.197, 2.229, 2.229]}, "sum_of_those_bonds'_orders": 1.59, "ligand's_intrinsic_charge_e": -0.24}, {"ligand": "NH2", "count": 1, "distances_Å": {"Ru–N": 1.902}, "bond_order": 0.95, "relaxed_force_constant_N_per_m": 360, "ligand's_intrinsic_charge_e": -0.26}, {"ligand": "CO", "count": 1, "distances_Å": {"Ru–C": 1.86}, "bond_order": 1.15, "relaxed_force_constant_N_per_m": 305, "ligand's_intrinsic_charge_e": -0.12}], "angles_degrees": {"C–Ru–Cp": [126], "C–Ru–N": [95], "Cp–Ru–N": [139]}, "centre's_charge_e": {"intrinsic": 0.62, "Bader": 0.82}, "dipole_moment_D": 2.75, "highest_filled_level_eV": -6.09, "orbital_gap_eV": 4.33, "zero_point_energy_kJ_per_mol": 314.9, "entropy_at_298_K_J_per_mol_K": 387, "strongest_harmonic_infrared_bands_[cm⁻¹,km/mol]": [[449, 35], [580, 40], [640, 40], [672, 58], [2062, 1024]], "atoms_Å": "Ru 0.000 0.000 0.000; C 0.011 -0.679 2.090; C 0.736 0.536 1.976; C 1.885 0.281 1.155; C 1.828 -1.052 0.723; C 0.641 -1.649 1.268; H -0.901 -0.820 2.648; H 0.505 1.464 2.472; H 2.636 1.007 0.885; H 2.526 -1.539 0.060; H 0.325 -2.670 1.133; N 0.241 0.578 -1.796; H 1.141 0.689 -2.243; H -0.492 0.821 -2.445; C -1.857 0.094 -0.050; O -2.999 0.102 0.070"}}, {"species": "propene", "name": "propene", "formula": "C3H6", "smiles": "C=CC", "spin": "singlet"}], "run_times": ["search over shapes, conformers and spins, with the learned potential OrbMol-v2, 4 runs (4 to 21 atoms): 11 to 235 s each on 4 vCPUs (AMD EPYC).", "PBE0-D3(BJ) relaxations and vibrations, in the DFT code, 2 runs (16 to 21 atoms): 911 to 1,146 s each on 8 vCPUs (AMD EPYC, Intel Xeon).", "single points in four functionals, with PBE0's charges and bond orders, in the DFT code, 2 runs (16 to 21 atoms): 222 to 471 s each on 8 vCPUs (AMD EPYC).", "PBE0-D3(BJ) relaxations and vibrations, in the DFT code, 2 runs (4 to 9 atoms): 7 to 12 s each on 4 vCPUs (AMD EPYC).", "single points in four functionals, with PBE0's charges and bond orders, in the DFT code, 2 runs (4 to 9 atoms): 15 to 27 s each on 4 vCPUs (AMD EPYC).", "PBE0 single points without and with spin–orbit coupling, in the DFT code, 3 runs (16 to 25 atoms): 21 to 30 s each on 8 vCPUs (AMD EPYC).", "CCSD(T) in a triple-zeta basis, and MP2 in a quadruple-zeta one, in the DFT code, 2 runs (21 to 25 atoms): 28 to 57 s each on one H200.", "PBE0 single points without and with spin–orbit coupling, in the DFT code, 2 runs (4 to 9 atoms): 3 to 4 s each on 4 vCPUs (AMD EPYC).", "CCSD(T) in a triple-zeta basis, and MP2 in a quadruple-zeta one, in the DFT code (4 atoms): 3 s on 4 vCPUs (AMD EPYC).", "CCSD(T) in a triple-zeta basis, and MP2 in a quadruple-zeta one, in the DFT code (16 atoms): 437 s on 16 vCPUs (AMD EPYC).", "CCSD(T) in a triple-zeta basis, and MP2 in a quadruple-zeta one, in the DFT code (9 atoms): 7 s on 8 vCPUs (AMD EPYC).", "search for the saddle point, with the learned potential OrbMol-v2 (25 atoms): 499 s on 4 vCPUs (AMD EPYC).", "PBE0-D3(BJ) saddle search and vibrations, in the DFT code (25 atoms): 574 s on 16 vCPUs (AMD EPYC).", "single points in four functionals, with PBE0's charges and bond orders, in the DFT code (25 atoms): 161 s on 16 vCPUs (AMD EPYC)."]}